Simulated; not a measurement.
{"material": "amorphous SiO₂/largely crystalline HfO₂ with an oxide layer of 50% W and 50% Zr", "family": "dipole layers between amorphous silica and largely crystalline hafnia", "design": {"dopant": "W", "codopant": "Zr", "share": 50}, "added_cations_1e14_per_cm2": {"W": 3.63, "Zr": 3.63}, "method": "Learned potentials made this structure. NEP89 quenched the two films, and PET-MAD relaxed them, and then, with every mass set to 25 u, melted the middle of the stack at 5000 K, held it at 3200 K for 4.5 ps, cooled it to 1400 K in 9 ps and then to 100 K, and relaxed it. r²SCAN at 500 eV (PAW, Γ point, dipole correction) then relaxed it for up to 12 steps, towards 0.12 eV/Å. Atoms tagged 0 stayed where the potentials put them, and those tagged 2 moved as one body. The undoped stacks' and crystalline oxides' values were calculated beforehand in the DFT code, with the same PAW files. A threshold shift is the vacuum step of a blank, which is the same stack with a layer of HfO₂, less this stack's.", "check_against_measurements": "This method missed its check: for six elements, differences between mean shifts were 0.32 V off, where 0.25 was allowed and predicting no change gives 0.44. That supports a large change's direction, and not its size. The other quantities are unchecked. No measured shift was compared for W. No measured shift was compared for Zr.", "limits": "There is no silicon channel, gate metal or fixed charge, and the layer was put at the interface by hand. The potentials have no explicit long-range electrostatics. PET-MAD's energies favour large dipoles more than r²SCAN's do, so it probably exaggerates differences between layers. The slab's free faces can set its gap. The melt's height is fixed by an assumed volume for each oxide, which the added thickness mostly repeats.", "note": "This is one small glass. Its step scatters from glass to glass by 0.6 to 1.2 V, depending on the layer, so only the mean of many is a prediction. A state's shares are as the DFT code divides it among the atoms, and another division would give other shares.", "zero_of_the_shifts": "The blank only adds HfO₂ to HfO₂, which should shift nothing, yet its vacuum step lies 0.26 ± 0.05 V from that of the stack with no layer, for an unknown cause. So the zero of these shifts is unsure by about that much, and those from the blank were mostly more negative than the measured ones. This layer's mean shift is negative from the blank and positive from the stack with no layer, so the calculation doesn't show which way it moves a threshold.", "threshold_shift_of_all_cells_V": {"mean": -0.053, "standard_error": 0.065, "cells": 128, "mean_from_the_stack_with_no_layer": 0.211}, "r2SCAN": {"vacuum_step_hafnia_less_silica_eV": -0.2, "slab_gap_eV": 3.133, "highest_filled_state_shares": {"O": 0.94, "Si": 0.0, "Hf": 0.06, "W": 0.0, "Zr": 0.0}, "lowest_empty_state_shares": {"O": 0.37, "Si": 0.0, "Hf": 0.05, "W": 0.56, "Zr": 0.02}, "threshold_shift_V": -1.169, "largest_force_left_eV_per_angstrom": 0.116, "dopants": {"W": {"effective_coordination_number": 4.46, "oxygen_bond_angstrom": 1.835, "share_of_its_oxygens_on_Si": 0.21, "share_of_its_oxygens_on_Hf": 0.42}, "Zr": {"effective_coordination_number": 4.77, "oxygen_bond_angstrom": 2.053, "share_of_its_oxygens_on_Si": 0.37, "share_of_its_oxygens_on_Hf": 0.47}}, "Si_O_Si_bridges": 43, "oxygens_on_one_Si": 10, "O_O_bonds": 0}, "structure_from_the_learned_potentials": {"cell_angstrom": [10.5, 10.5, 30.0], "elements": "O O Si O O O O Si Si O O Si O O O Si O O Si Si Si O O Si O O O Si O O Si Si O O O O O Si Si O O O Si Si O O Si O O Si O O O O O O O O O Si O Si Si O O O O Si Si O O Si Hf O O O Hf Hf O O O Hf O Hf O Hf Hf O O Hf Hf O O O O Hf O O O O Hf Hf O Hf Hf O O O O O O O O O Hf Hf Hf Hf O O O O O Hf O O Hf O O O O Hf O O O Hf Hf O O O Hf O O O O O O O O O W O O Zr O O O W W O Zr Zr O O O O Zr O O O W O", "tags": "1000101110101100011011011111001100111011010100010001010111100101000010001122121211112122222221222112121221121122111212221221111111121222112212211111111111111111111111111111", "positions_angstrom": [[9.803, 3.124, 9.836], [0.514, 7.755, 8.065], [7.578, 5.099, 6.104], [5.448, 2.96, 7.458], [9.908, 0.814, 11.309], [6.96, 9.418, 5.887], [0.425, 5.921, 17.528], [9.065, 4.444, 10.418], [2.521, 0.585, 9.541], [1.35, 4.02, 5.52], [1.169, 10.042, 12.853], [0.034, 3.964, 6.504], [1.237, 1.517, 9.443], [3.473, 7.867, 10.678], [3.249, 5.728, 5.75], [6.077, 6.374, 8.358], [7.47, 6.648, 5.53], [9.72, 5.795, 9.706], [10.179, 1.578, 9.917], [3.808, 7.034, 6.514], [5.902, 3.584, 10.809], [7.448, 4.087, 10.337], [5.039, 7.69, 5.685], [9.646, 1.485, 15.458], [1.146, 7.359, 11.937], [0.202, 0.498, 16.209], [6.222, 1.908, 10.365], [6.463, 6.491, 11.472], [6.71, 7.757, 7.791], [0.316, 5.029, 7.695], [5.797, 0.631, 9.585], [2.72, 0.049, 12.74], [4.504, 6.445, 7.888], [2.979, 3.756, 7.591], [5.992, 0.001, 18.982], [2.832, 0.528, 11.136], [9.42, 4.405, 12.011], [4.164, 3.02, 8.415], [8.709, 5.409, 13.058], [7.532, 8.878, 17.488], [4.05, 3.232, 5.267], [1.871, 6.146, 9.633], [5.555, 2.891, 5.852], [10.103, 0.129, 12.779], [9.461, 0.794, 8.698], [3.743, 1.508, 8.824], [9.966, 0.881, 7.168], [5.221, 9.843, 10.322], [0.534, 10.145, 6.856], [2.902, 4.169, 6.0], [2.411, 9.718, 8.595], [6.349, 6.569, 9.888], [6.595, 4.036, 5.34], [5.708, 5.079, 11.75], [0.008, 2.388, 6.892], [3.918, 9.459, 12.724], [7.935, 6.487, 12.089], [5.732, 7.814, 12.03], [9.787, 6.16, 13.955], [0.559, 6.25, 8.706], [9.084, 4.483, 5.938], [4.583, 8.755, 11.436], [1.488, 8.949, 7.51], [4.716, 3.876, 9.669], [8.576, 0.774, 6.358], [6.12, 1.372, 5.677], [6.996, 5.216, 7.639], [7.029, 0.372, 6.613], [2.332, 6.753, 11.081], [2.605, 8.134, 6.624], [6.599, 0.377, 8.237], [6.583, 7.89, 6.166], [1.841, 2.058, 19.425], [3.17, 0.411, 19.187], [6.528, 5.589, 24.725], [1.608, 0.341, 22.919], [4.537, 3.788, 20.678], [2.72, 9.088, 23.201], [5.418, 5.579, 16.681], [9.385, 3.839, 22.72], [0.329, 9.145, 20.865], [1.849, 5.436, 19.173], [6.186, 1.325, 13.984], [9.558, 3.768, 20.599], [4.085, 2.091, 24.689], [1.836, 9.295, 19.379], [0.133, 0.337, 24.306], [4.138, 0.341, 22.725], [9.334, 2.09, 24.68], [2.722, 2.09, 23.21], [7.969, 5.588, 23.197], [9.332, 5.593, 24.676], [6.529, 9.084, 24.725], [3.017, 2.125, 21.098], [1.276, 2.089, 24.733], [5.384, 0.335, 24.31], [4.136, 3.838, 22.726], [8.154, 9.117, 21.014], [5.831, 7.428, 19.072], [6.855, 3.836, 22.918], [4.323, 7.357, 20.589], [5.383, 7.335, 24.303], [8.28, 7.268, 19.276], [5.383, 3.836, 24.311], [7.971, 2.087, 23.203], [8.225, 5.462, 21.105], [2.995, 5.582, 20.984], [1.606, 3.838, 22.92], [5.557, 5.636, 20.93], [5.535, 4.216, 18.836], [9.383, 7.337, 22.714], [6.856, 0.337, 22.916], [5.004, 5.056, 14.299], [3.052, 9.071, 21.06], [4.185, 4.051, 17.33], [0.131, 3.838, 24.308], [1.593, 7.416, 16.677], [2.719, 5.59, 23.203], [1.275, 5.591, 24.727], [9.387, 0.342, 22.718], [8.427, 4.192, 18.91], [4.134, 7.336, 22.719], [6.528, 2.085, 24.729], [4.615, 0.387, 20.632], [8.406, 2.105, 21.036], [2.789, 3.541, 13.848], [9.67, 0.454, 20.631], [5.548, 2.111, 20.758], [0.248, 5.741, 20.44], [2.843, 5.522, 17.278], [0.603, 0.466, 18.983], [0.13, 7.338, 24.3], [5.584, 9.036, 20.848], [1.602, 7.339, 22.908], [4.086, 9.086, 24.675], [7.969, 9.087, 23.195], [6.957, 5.664, 19.461], [0.202, 8.304, 18.475], [6.853, 7.338, 22.908], [1.277, 9.085, 24.725], [9.7, 7.451, 20.624], [9.335, 9.089, 24.671], [4.084, 5.591, 24.681], [4.855, 0.222, 16.154], [1.983, 7.401, 14.789], [0.517, 3.659, 18.852], [2.87, 0.81, 14.157], [10.328, 8.23, 15.87], [8.623, 10.337, 19.014], [3.108, 3.759, 19.15], [6.671, 5.71, 15.389], [9.802, 1.322, 13.852], [7.589, 4.7, 14.019], [0.298, 7.831, 13.745], [9.769, 3.001, 15.953], [4.854, 2.977, 12.081], [8.133, 0.893, 15.986], [6.258, 1.243, 15.671], [4.016, 4.364, 12.989], [0.395, 2.144, 20.865], [9.542, 9.457, 17.297], [2.739, 0.546, 16.155], [6.729, 7.33, 14.897], [3.06, 5.553, 11.935], [2.315, 9.307, 17.14], [8.079, 5.519, 16.561], [9.645, 4.453, 17.316], [2.898, 2.259, 17.076], [5.737, 2.851, 16.237], [9.38, 9.266, 13.162], [7.035, 9.078, 19.289], [2.685, 7.382, 19.12]]}, "structure_after_r2SCAN": {"cell_angstrom": [10.5, 10.5, 30.0], "elements": "O O Si O O O O Si Si O O Si O O O Si O O Si Si Si O O Si O O O Si O O Si Si O O O O O Si Si O O O Si Si O O Si O O Si O O O O O O O O O Si O Si Si O O O O Si Si O O Si Hf O O O Hf Hf O O O Hf O Hf O Hf Hf O O Hf Hf O O O O Hf O O O O Hf Hf O Hf Hf O O O O O O O O O Hf Hf Hf Hf O O O O O Hf O O Hf O O O O Hf O O O Hf Hf O O O Hf O O O O O O O O O W O O Zr O O O W W O Zr Zr O O O O Zr O O O W O", "tags": "1000101110101100011011011111001100111011010100010001010111100101000010001122121211112122222221222112121221121122111212221221111111121222112212211111111111111111111111111111", "positions_angstrom": [[9.826, 3.165, 9.755], [0.514, 7.755, 8.065], [7.578, 5.099, 6.104], [5.448, 2.96, 7.458], [10.008, 0.882, 11.255], [6.96, 9.418, 5.887], [0.699, 6.345, 17.309], [9.086, 4.458, 10.393], [2.523, 0.598, 9.505], [1.35, 4.02, 5.52], [1.264, 10.152, 12.87], [0.034, 3.964, 6.504], [1.262, 1.55, 9.361], [3.587, 7.84, 10.602], [3.249, 5.728, 5.75], [6.077, 6.374, 8.358], [7.47, 6.648, 5.53], [9.722, 5.821, 9.686], [10.216, 1.626, 9.86], [3.808, 7.034, 6.514], [5.915, 3.611, 10.819], [7.476, 4.081, 10.343], [5.039, 7.69, 5.685], [9.926, 1.815, 15.318], [1.208, 7.49, 11.775], [0.505, 0.837, 16.035], [6.218, 1.924, 10.385], [6.548, 6.524, 11.45], [6.71, 7.757, 7.791], [0.316, 5.029, 7.695], [5.843, 0.636, 9.607], [2.818, 0.118, 12.68], [4.504, 6.445, 7.888], [2.979, 3.756, 7.591], [6.396, 0.49, 18.689], [2.868, 0.56, 11.079], [9.516, 4.426, 11.966], [4.164, 3.02, 8.415], [8.865, 5.492, 12.99], [7.79, 9.314, 17.205], [4.05, 3.232, 5.267], [1.904, 6.131, 9.588], [5.555, 2.891, 5.852], [10.208, 0.267, 12.743], [9.461, 0.794, 8.698], [3.743, 1.508, 8.824], [9.966, 0.881, 7.168], [5.286, 9.84, 10.321], [0.534, 10.145, 6.856], [2.902, 4.169, 6.0], [2.411, 9.718, 8.595], [6.389, 6.58, 9.872], [6.595, 4.036, 5.34], [5.768, 5.127, 11.734], [0.008, 2.388, 6.892], [3.944, 9.458, 12.664], [8.049, 6.513, 11.986], [5.816, 7.837, 12.023], [9.958, 6.268, 13.847], [0.559, 6.25, 8.706], [9.084, 4.483, 5.938], [4.647, 8.741, 11.412], [1.488, 8.949, 7.51], [4.732, 3.883, 9.663], [8.576, 0.774, 6.358], [6.12, 1.372, 5.677], [6.996, 5.216, 7.639], [7.029, 0.372, 6.613], [2.397, 6.786, 11.006], [2.605, 8.134, 6.624], [6.599, 0.377, 8.237], [6.583, 7.89, 6.166], [2.233, 2.479, 19.122], [3.56, 0.814, 18.852], [6.942, 6.027, 24.434], [2.023, 0.779, 22.628], [4.946, 4.225, 20.391], [3.134, 9.526, 22.91], [5.624, 6.095, 16.496], [9.8, 4.278, 22.43], [0.711, 9.576, 20.61], [2.202, 5.86, 18.944], [6.573, 1.674, 13.899], [9.947, 4.189, 20.329], [4.5, 2.529, 24.399], [2.199, 9.706, 19.113], [0.547, 0.776, 24.016], [4.553, 0.78, 22.434], [9.748, 2.529, 24.39], [3.137, 2.529, 22.919], [8.384, 6.027, 22.906], [9.747, 6.032, 24.386], [6.943, 9.522, 24.435], [3.434, 2.521, 20.788], [1.691, 2.527, 24.442], [5.798, 0.774, 24.019], [4.55, 4.276, 22.435], [8.519, 9.519, 20.736], [6.185, 7.876, 18.801], [7.269, 4.275, 22.628], [4.701, 7.778, 20.306], [5.797, 7.774, 24.013], [8.646, 7.72, 18.949], [5.798, 4.275, 24.02], [8.386, 2.526, 22.912], [8.622, 5.929, 20.803], [3.392, 6.023, 20.706], [2.02, 4.277, 22.629], [5.958, 6.074, 20.638], [5.887, 4.667, 18.536], [9.797, 7.776, 22.423], [7.27, 0.776, 22.625], [5.149, 5.218, 14.263], [3.45, 9.502, 20.76], [4.48, 4.462, 17.08], [0.545, 4.277, 24.018], [1.923, 7.749, 16.448], [3.134, 6.029, 22.913], [1.69, 6.03, 24.436], [9.802, 0.781, 22.428], [8.799, 4.591, 18.663], [4.548, 7.774, 22.429], [6.942, 2.523, 24.439], [4.984, 0.851, 20.336], [8.805, 2.53, 20.744], [2.919, 3.71, 13.98], [10.075, 0.892, 20.349], [5.952, 2.553, 20.462], [0.624, 6.168, 20.182], [3.095, 5.895, 16.991], [1.003, 0.89, 18.742], [0.545, 7.776, 24.01], [5.973, 9.492, 20.552], [2.017, 7.777, 22.618], [4.5, 9.525, 24.385], [8.384, 9.526, 22.905], [7.349, 6.101, 19.161], [0.549, 8.707, 18.248], [7.268, 7.776, 22.617], [1.692, 9.524, 24.435], [10.064, 7.886, 20.314], [9.749, 9.528, 24.38], [4.498, 6.03, 24.39], [5.144, 0.598, 15.995], [2.186, 7.602, 14.542], [0.875, 4.078, 18.56], [3.084, 1.011, 13.981], [10.602, 8.523, 15.653], [9.006, 10.71, 18.751], [3.474, 4.206, 18.9], [6.916, 6.019, 15.262], [9.965, 1.534, 13.722], [7.744, 4.836, 13.979], [0.422, 7.993, 13.62], [10.074, 3.355, 15.712], [4.874, 3.06, 12.116], [8.451, 1.231, 15.92], [6.578, 1.599, 15.589], [4.096, 4.489, 13.018], [0.797, 2.59, 20.582], [9.797, 9.773, 17.046], [3.031, 0.915, 15.997], [7.037, 7.579, 14.613], [3.088, 5.599, 11.914], [2.626, 9.659, 16.872], [8.306, 5.894, 16.448], [9.988, 4.838, 17.063], [3.166, 2.672, 16.88], [6.066, 3.228, 16.107], [9.458, 9.414, 13.09], [7.361, 9.518, 19.046], [3.05, 7.783, 18.831]]}, "run_times": ["melt and quench of 2 cells with the learned potential PET-MAD, 64 runs (172 atoms): 2,809 to 6,011 s each on 4 vCPUs (AMD EPYC, Intel Xeon).", "r²SCAN relaxation, 128 runs (172 atoms): 131 to 934 s each on 16 vCPUs (AMD EPYC, Intel Xeon).", "HSE06 single point, 4 runs (172 atoms): 763 to 1,164 s each on 16 vCPUs (Intel Xeon)."]}